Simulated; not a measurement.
{"formula": "Ti5B6", "space_group": "Cmmm", "property": "Bader charges", "method": {"name": "r²SCAN, with Bader's analysis of the density", "program": "our DFT code", "known_error": "In our tests on over 100 crystals, our DFT code's and VASP's mean charges of an element differed by 0.01 e in the median, and by about 0.3 e at most, in perchlorates, where our DFT code's match a calculation with all the electrons."}, "notes": ["Sites are numbered by element in the order of the structure's list, and are given only where an element's atoms differ by 0.05 e or more.", "A Bader charge is not an oxidation state: in a salt it's usually smaller, and in an alloy it also counts how the atoms share the space.", "Our own script averages the atoms' charges, and gives any maximum of the density on a bond between two like atoms of a non-metal or metalloid to those atoms.", "Electrons between the atoms, as in an electride, count as an atom's unless the density has a maximum there."], "values": {"mean_charges_e": {"Ti": 1.37, "B": -1.14}, "charges_of_unlike_sites_e": {"Ti1": 1.55, "Ti2": 1.32, "Ti3": 1.33, "B1": -1.33, "B2": -1.24, "B3": -0.85}, "mean_basin_volumes_Å3": {"Ti": 9.4, "B": 10.5}}, "structure": {"cell": {"a": 3.037, "b": 22.204, "c": 3.265}, "sites": [["Ti", "2a", 0, 0, 0], ["Ti", "4i", 0, 0.3857, 0], ["Ti", "4j", 0, 0.1948, 0.5], ["B", "4i", 0, 0.2722, 0], ["B", "4j", 0, 0.0816, 0.5], ["B", "4j", 0, 0.4603, 0.5]], "relaxed_in": "r²SCAN", "starting_structure": "a calculated one, made by putting other elements into a structure from the Materials Project or the Crystallography Open Database and relaxing it with the learned potential PET-OMat"}, "ground_state": {"method": "r²SCAN", "program": "our DFT code", "energy_above_hull_meV_per_atom": 3, "magnetic_order": "none"}, "run_times": {"this_property": ["Our DFT code, r²SCAN single point with Bader charges (11 atoms, 960 k-points): 9 s on 16 vCPUs (AMD EPYC)."]}}